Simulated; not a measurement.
{"formula": "C13H8AgF3N2O3S2", "space_group": "P-1", "property": "point defect", "of": {"defect": "C vacancy", "site": ["C", "2i", 0.4667, 0.7437, 0.2255]}, "method": {"name": "HSE06 supercell at one k-point, with the atoms held where r²SCAN+rVV10 left them after a search in PBEsol, and corrected for its size", "program": "VASP 6.6.1, with our DFT code for the band gap and the permittivities, and pydefect 0.10.1 for the correction"}, "notes": ["Only the nearest neighbours are listed, so longer bonds may be left out.", "The remaining notes are on the crystal's structure and ground state.", "r²SCAN+rVV10 puts Cu's and Ag's filled d levels too high, so such a compound's gap is typically 0.6 to 1.1 eV too narrow, and can close."], "caution": "Some of these results are doubtful; see the notes after them.", "structure": {"cell": {"a": 7.96, "b": 9.724, "c": 10.218, "alpha": 110.65, "beta": 100.42, "gamma": 97.08}, "sites": [["Ag", "2i", 0.2142, 0.3489, 0.3733], ["C", "2i", 0.0125, 0.9818, 0.1951], ["C", "2i", 0.0036, 0.7646, 0.3216], ["C", "2i", 0.1, 0.1565, 0.8742], ["C", "2i", 0.1054, 0.2633, 0.811], ["C", "2i", 0.1227, 0.0123, 0.3291], ["C", "2i", 0.1188, 0.9028, 0.3901], ["C", "2i", 0.2488, 0.5283, 0.1767], ["C", "2i", 0.3257, 0.6336, 0.1313], ["C", "2i", 0.3305, 0.1374, 0.5305], ["C", "2i", 0.3881, 0.7998, 0.833], ["C", "2i", 0.4377, 0.6383, 0.4013], ["C", "2i", 0.4667, 0.7437, 0.2255], ["C", "2i", 0.474, 0.2534, 0.6361], ["O", "2i", 0.1065, 0.6209, 0.8111], ["O", "2i", 0.113, 0.7081, 0.6149], ["O", "2i", 0.2898, 0.5266, 0.6436], ["N", "2i", 0.2407, 0.1446, 0.4125], ["N", "2i", 0.3042, 0.5306, 0.3096], ["H", "2i", 0.0147, 0.0667, 0.149], ["H", "2i", -0.0004, 0.682, 0.37], ["H", "2i", 0.1371, 0.4414, 0.1077], ["H", "2i", 0.187, 0.1818, 0.9781], ["H", "2i", 0.1964, 0.3701, 0.8654], ["H", "2i", 0.2735, 0.6295, 0.0243], ["H", "2i", 0.4743, 0.639, 0.5091], ["H", "2i", 0.4694, 0.1739, 0.8081], ["S", "2i", 0.2033, 0.6463, 0.7115], ["S", "2i", 0.2726, 0.9706, 0.5525], ["F", "2i", 0.3308, 0.9179, 0.9122], ["F", "2i", 0.4863, 0.7522, 0.9232], ["F", "2i", 0.4915, 0.8459, 0.7605]], "relaxed_in": "r²SCAN+rVV10", "starting_structure": "a measured one from the Crystallography Open Database"}, "values": {"host_band_gap_eV": 3.41, "stable_charges": [0], "transition_levels": []}, "ground_state": {"method": "r²SCAN+rVV10", "program": "our DFT code", "energy_above_hull_meV_per_atom": 294, "magnetic_order": "none"}, "notes_on_the_results": {"notes": ["Charges from +2 to −2 were calculated, in a supercell of 128 atoms whose images lie 11.4 Å apart. There, at one mean-value k-point, away from Γ, VASP relaxed nine defect structures with PBEsol, and then, with r²SCAN+rVV10, the best at each charge that the defect held. A relaxation stops, often at its first step in the second functional, once it is predicted to gain under 4 meV more in the first or 8 meV in the second, and that gain is counted. One that runs out of steps may have up to 50 meV left. The size correction (after Kumagai and Oba) uses a static permittivity of 3.4 to 4.6 by axis. Of two sites it is on the one that is lowest at a charge of 0, by 0.19 eV in PBEsol. Its other charges were started only there, and on another site its levels may differ. Of the 13 sites that C has, only three were calculated.", "VASP then ran HSE06 on two of the defect's structures and on the perfect cell, with the atoms held. Those are the states that were stable in r²SCAN or might become so, and the hybrid hasn't tested any other charge. The valence-band top is the perfect cell's highest level, moved by r²SCAN's step from its k-point to the true top, and the gap of 3.4 eV is HSE06's by our DFT code.", "The defect is neutral at every Fermi level, with no level found in the gap. No positive state was found to be stable in the gap. No negative state was found to be stable in the gap (though the crossing (0/−1) lies only 0.08 eV inside the conduction band).", "Counting from the valence-band top, the study from r²SCAN+rVV10's energies, in the same gap, has no level in the gap.", "At a charge of 0, one H atom nearby moves 1.7 Å, into the empty site, and then has 1 C at 1.11 Å, while one other H atom moves 1.7 Å towards the site, and 3 atoms have between them formed 1 C–H bond of 1.11 Å and 1 C–C bond of 1.49 Å.", "It didn't settle on every site, so a lower one may have been missed.", "HSE06 often makes so wide a gap too narrow, by a few tenths of an eV or, in the widest, by over 2 eV, so levels may lie further from one edge or both than is given, and one just inside the true gap may be missed.", "The remaining notes are on the crystal's structure and ground state.", "Its volume ends 6% smaller than in the measured structure from which it began. The calculation leaves out thermal and zero-point expansion."], "on_the_method": {"known_error": "This sort of defect wasn't checked systematically, but donors' levels deeper than 0.1 eV were 0.3 eV from measured ones on average, and anion vacancies' 0.5 eV."}}, "run_times": {"this_property": ["Our DFT code, r²SCAN single point, 2 runs (64 atoms): 12 s (18 k-points) and 35 s (80 k-points) on 16 vCPUs (AMD EPYC).", "Our DFT code, r²SCAN single point with band energies, 3 runs (64 atoms): from 25 s (36 k-points, bands at 4 k-points) to 35 s (18 k-points, bands at 65 k-points) on 16 vCPUs, summing to 86 s.", "Our DFT code, HSE06 single point with band energies (64 atoms, 12 k-points, bands at 2 k-points): 6.7 min on 32 vCPUs (Intel Xeon).", "Our DFT code, r²SCAN DFPT Γ-point phonons, permittivity and Born charges with their ground state (64 atoms, 36 k-points, further k-points of its own for the field's response): 3.7 min on 16 vCPUs (AMD EPYC).", "pydefect, finite-size charge corrections, 8 runs: 2 to 4 s each on 4 vCPUs (AMD EPYC), summing to 20 s.", "Its runs, timed or not, include those on the perfect crystal, and the semilocal search for the defect's structures."]}}